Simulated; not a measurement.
{"material": "Cmcm TaB(111) on P6₃/mmc Zr(0001)", "family": "joints between two conductors", "design": {"substrate": "Zr", "film": "TaB", "fit": 1}, "method": "One abrupt interface between two stoichiometric slabs in vacuum, at 0 K, with the film strained to the substrate. Indices are on the axes of each space group's standard setting. Each crystal was relaxed beforehand in r²SCAN+rVV10 in VASP. The learned potential PET-MAD ranked its faces and endings, and with D3 chose the arrangement, and but for magnetic metals and some other magnets set the film's thinning and inner displacements and each slab's far face, which DFT holds as they are. r²SCAN+rVV10 in our DFT code (PAW, 480 eV, dipole correction) relaxed up to 6 Å on each side of the interface, and the same atoms of each slab alone, for up to three pairs of endings. The values are those of the pair with the highest work of separation less the cost of its two cuts, which is the potential's less what the bare slabs gain in DFT.", "check_against_measurements": {"summary": "The works were compared with published values for 30 pairs. The 6 pairs of solid elements, whose values rest on estimated surface energies, were 0.27 J/m² off (root mean square), but the 24 of a metal on a carbide, nitride or boride, mostly measured as liquid drops and then raised by 28% (the median by which the solid metals' calculated surface energies exceed their liquids' measured surface tensions), were 1.3 J/m² too high on average, and their differences hardly beat predicting none (1.15 against 1.26 J/m²). The work functions of 41 faces, nearly all of elements, were 0.31 eV off, and 0.11 eV too low on average. Works between other compounds, and the distance, are unchecked. About a fifth of the library was added after this comparison: most of its magnets, ordered alloys and semimetals, every crystal of over 24 atoms, and those with Pr, Nd or a noble gas.", "properties": {"work of separation": {"bar": "missed, with an error in a change of 1.18 J/m², against a bar of 0.45 and 1.44 for predicting no change", "least_change_taken_as_resolved": "1.45 J/m²"}, "contact potential": {"bar": "missed, with an error in a change of 0.41 eV, against a bar of 0.30 and 0.82 for predicting no change", "least_change_taken_as_resolved": "0.45 eV"}}}, "warnings": ["Nothing tests how far the two crystals would react in time, or whether this interface could be grown. Other faces, endings or oxygen contents can give very different values."], "substrate": {"formula": "Zr", "space_group": "P6_3/mmc", "lattice_lengths_A": [3.236, 3.236, 5.14], "face": "(0001)", "cells_in_the_ending": 1, "outer_planes_before_relaxing": "Zr, Zr at 2.6 Å", "bare_work_function_eV": 4.39}, "film": {"formula": "TaB", "space_group": "Cmcm", "lattice_lengths_A": [3.273, 8.664, 3.15], "face": "(111)", "cells_in_the_ending": 1, "outer_planes_before_relaxing": "TaB, TaB at 0.7 Å, TaB at 2.3 Å, TaB at 2.9 Å", "on_the_relaxed_bare_face": "each element's outermost atom lies at a depth of 0.0 Å for B and 0.2 Å for Ta", "note": "The lattice lengths are the unstrained crystal's, and the bare levels the strained film's.", "bare_work_function_eV": 4.48}, "fit": "3 cells of TaB(111) on 7 of Zr(0001), with [11-2] along [1-100], in 63.5 Å² and 107 atoms; the film is strained by +4.2% and −0.1% in the plane and −0.5% along its normal", "values": {"work_of_separation_J_per_m2": 4.58, "shortest_distance_across_A": 2.38, "contact_potential_eV": 0.1}, "standard_errors": {}, "definitions": {"work_of_separation_J_per_m2": "The energy to part the interface into two relaxed slabs, with the film still strained.", "shortest_distance_across_A": "The shortest distance between an atom of the substrate and one of the film.", "contact_potential_eV": "The film's work function less the substrate's, on the bare faces that join."}, "search": ["the learned potential PET-MAD, with D3's dispersion, relaxed 32 placings, and has a work of separation of 5.05 J/m² for this one", "Zr ends, before relaxing and in one cell of its face, in Zr, Zr at 2.6 Å", "TaB ends, before relaxing and in one cell of its face, in TaB, TaB at 0.7 Å, TaB at 2.3 Å, TaB at 2.9 Å"], "other_endings": [], "bonding": "shortest distance across 2.38 Å (B–Zr, the film's atom first); contacts within 1.17 times their covalent radii and 0.7 Å of both atoms' shortest: B–Zr 14.2 per nm² at 2.38–2.82 Å, Ta–Zr 18.9 per nm² at 2.81–3.30 Å", "structure": {"cell_A": [[0.0, 5.605, 0.0], [-11.327, -2.803, 0.0], [0.0, 0.0, 38.4]], "symbols": "Zr Zr Zr Zr Zr Zr Zr Zr Zr Zr Zr Zr Zr Zr Zr Zr Zr Zr Zr Zr Zr Zr Zr Zr Zr Zr Zr Zr Zr Zr Zr Zr Zr Zr Zr B Ta Ta B B Ta Ta B B Ta Ta B B Ta Ta B B Ta Ta B B Ta Ta B B Ta Ta B B Ta Ta B B Ta Ta B B Ta Ta B B Ta Ta B B Ta Ta B B Ta Ta B B Ta Ta B B Ta Ta B B Ta Ta B B Ta Ta B B Ta Ta B", "substrate_atoms": 35, "positions_from_the_learned_potential_A": [[-8.1, 0.93, 7.28], [-9.71, 1.87, 9.7], [-8.09, 0.93, 12.31], [-9.79, 1.93, 14.93], [-8.22, 0.9, 17.39], [-4.87, 0.93, 7.28], [-6.47, 1.87, 9.7], [-4.85, 0.93, 12.31], [-6.42, 1.88, 14.89], [-4.8, 0.79, 17.75], [-6.48, 3.74, 7.28], [-8.09, -0.94, 9.7], [-6.47, 3.74, 12.31], [-8.09, -0.96, 14.85], [-6.36, 3.72, 17.39], [-1.63, 0.93, 7.28], [-3.24, 1.87, 9.7], [-1.62, 0.93, 12.31], [-3.25, 1.82, 14.87], [-1.52, 0.78, 17.33], [-3.25, 3.74, 7.28], [-4.85, -0.94, 9.7], [-3.24, 3.74, 12.31], [-4.88, -0.86, 14.83], [-3.34, 3.79, 17.22], [-9.72, -1.87, 7.28], [-11.33, -0.94, 9.7], [-9.71, -1.87, 12.31], [-11.26, -0.86, 14.92], [-9.54, -1.83, 17.63], [-0.01, 3.74, 7.28], [-1.62, 4.67, 9.7], [-0.0, 3.74, 12.31], [-1.58, 4.65, 14.8], [-0.38, 3.51, 17.77], [-0.57, 1.25, 31.12], [-2.09, 3.13, 30.97], [-2.85, 0.34, 30.55], [-0.52, 5.11, 30.57], [-2.93, 2.18, 29.02], [-0.61, 1.34, 28.81], [-1.39, 4.13, 28.42], [-2.84, 0.48, 28.22], [-1.48, 0.36, 26.84], [-2.92, 2.33, 26.66], [-3.7, -0.49, 26.22], [-1.37, 4.28, 26.03], [-3.8, 1.37, 24.67], [-1.47, 0.54, 24.48], [-2.25, 3.32, 24.02], [-3.69, -0.33, 23.84], [-2.34, -0.43, 22.45], [-3.78, 1.52, 22.28], [-0.8, 1.51, 21.86], [-2.23, 3.47, 21.66], [-4.68, 0.55, 20.24], [-2.35, -0.33, 20.03], [-10.65, 2.48, 19.82], [-0.75, 1.65, 19.54], [-8.12, 1.25, 31.12], [-9.64, 3.13, 30.97], [-10.4, 0.34, 30.55], [-8.08, -0.5, 30.57], [-10.48, 2.18, 29.02], [-8.16, 1.34, 28.81], [-8.94, -1.48, 28.42], [-10.39, 0.48, 28.22], [-9.03, 0.36, 26.84], [-10.48, 2.33, 26.66], [-11.25, -0.49, 26.22], [-8.92, -1.33, 26.03], [-0.02, 4.18, 24.67], [-9.02, 0.54, 24.48], [-9.8, -2.29, 24.05], [-11.25, -0.33, 23.86], [-9.9, -0.44, 22.51], [-0.02, 4.33, 22.31], [-8.34, 1.53, 21.89], [-9.79, -2.11, 21.72], [-0.85, 3.34, 20.28], [-9.84, -0.25, 20.18], [-6.91, -0.29, 19.76], [-8.41, 1.73, 19.61], [-4.34, 4.05, 31.12], [-5.87, 0.33, 30.97], [-6.63, 3.14, 30.55], [-4.3, 2.3, 30.57], [-6.71, -0.62, 29.02], [-4.38, 4.14, 28.81], [-5.16, 1.32, 28.42], [-6.61, 3.28, 28.22], [-5.26, 3.17, 26.84], [-6.7, -0.47, 26.66], [-7.48, 2.31, 26.22], [-5.15, 1.47, 26.03], [-7.58, -1.43, 24.67], [-5.25, 3.34, 24.48], [-6.02, 0.51, 24.03], [-7.46, 2.48, 23.86], [-6.11, 2.38, 22.47], [-7.57, -1.28, 22.31], [-4.56, 4.31, 21.81], [-6.0, 0.68, 21.69], [-8.45, 3.4, 20.23], [-6.1, 2.5, 20.12], [-3.04, 2.45, 19.7], [-4.67, 4.45, 19.43]], "relaxed_positions_A": [[-8.1, 0.93, 7.28], [-9.71, 1.87, 9.7], [-8.09, 0.93, 12.31], [-9.79, 1.94, 14.94], [-8.18, 0.88, 17.39], [-4.87, 0.93, 7.28], [-6.47, 1.87, 9.7], [-4.85, 0.93, 12.31], [-6.45, 1.88, 14.9], [-4.78, 0.79, 17.71], [-6.48, 3.74, 7.28], [-8.09, -0.94, 9.7], [-6.47, 3.74, 12.31], [-8.1, -0.95, 14.85], [-6.28, 3.7, 17.39], [-1.63, 0.93, 7.28], [-3.24, 1.87, 9.7], [-1.62, 0.93, 12.31], [-3.27, 1.83, 14.85], [-1.52, 0.8, 17.3], [-3.25, 3.74, 7.28], [-4.85, -0.94, 9.7], [-3.24, 3.74, 12.31], [-4.88, -0.86, 14.82], [-3.28, 3.81, 17.23], [-9.72, -1.87, 7.28], [-11.33, -0.94, 9.7], [-9.71, -1.87, 12.31], [-11.24, -0.86, 14.93], [-9.48, -1.82, 17.62], [-0.01, 3.74, 7.28], [-1.62, 4.67, 9.7], [0.0, 3.74, 12.31], [-1.58, 4.64, 14.79], [-0.35, 3.53, 17.76], [-0.57, 1.25, 31.13], [-2.09, 3.12, 30.97], [-2.85, 0.33, 30.55], [-0.52, 5.1, 30.58], [-2.93, 2.18, 29.02], [-0.61, 1.34, 28.82], [-1.39, 4.12, 28.42], [-2.84, 0.47, 28.23], [-1.48, 0.36, 26.84], [-2.92, 2.33, 26.67], [-3.7, -0.5, 26.22], [-1.37, 4.27, 26.04], [-3.8, 1.37, 24.67], [-1.47, 0.53, 24.49], [-2.26, 3.32, 24.03], [-3.7, -0.33, 23.84], [-2.35, -0.43, 22.44], [-3.79, 1.53, 22.27], [-0.81, 1.52, 21.86], [-2.25, 3.49, 21.66], [-4.7, 0.56, 20.23], [-2.34, -0.32, 20.02], [-10.66, 2.5, 19.82], [-0.78, 1.66, 19.52], [-8.12, 1.25, 31.13], [-9.64, 3.12, 30.97], [-10.4, 0.33, 30.55], [-8.07, -0.51, 30.58], [-10.48, 2.18, 29.02], [-8.16, 1.34, 28.82], [-8.94, -1.49, 28.42], [-10.39, 0.47, 28.23], [-9.03, 0.36, 26.84], [-10.48, 2.33, 26.67], [-11.25, -0.5, 26.22], [-8.92, -1.34, 26.04], [-0.02, 4.17, 24.67], [-9.02, 0.53, 24.49], [-9.81, -2.3, 24.07], [-11.25, -0.33, 23.86], [-9.91, -0.43, 22.51], [-0.03, 4.33, 22.3], [-8.35, 1.53, 21.89], [-9.81, -2.11, 21.73], [-0.87, 3.35, 20.25], [-9.86, -0.26, 20.17], [-6.94, -0.29, 19.76], [-8.43, 1.72, 19.6], [-4.34, 4.05, 31.13], [-5.87, 0.32, 30.97], [-6.63, 3.13, 30.55], [-4.3, 2.3, 30.58], [-6.71, -0.63, 29.02], [-4.38, 4.14, 28.82], [-5.16, 1.32, 28.42], [-6.61, 3.27, 28.23], [-5.26, 3.16, 26.84], [-6.7, -0.48, 26.67], [-7.48, 2.3, 26.22], [-5.15, 1.47, 26.04], [-7.58, -1.44, 24.67], [-5.25, 3.33, 24.49], [-6.02, 0.51, 24.04], [-7.47, 2.48, 23.87], [-6.11, 2.38, 22.47], [-7.58, -1.28, 22.31], [-4.58, 4.31, 21.82], [-6.02, 0.69, 21.69], [-8.46, 3.4, 20.22], [-6.12, 2.5, 20.12], [-3.08, 2.46, 19.7], [-4.67, 4.47, 19.42]], "largest_force_eV_per_A": 0.025}, "run_times": ["structure search with the learned potential PET-MAD and D3 (107 atoms): 101 s on 16 vCPUs (Intel Xeon).", "r²SCAN+rVV10 relaxation of a slab in our DFT code, 3 runs (35 to 107 atoms): 34 to 277 s each on 16 vCPUs (Intel Xeon).", "r²SCAN+rVV10 single point of a slab in our DFT code, 3 runs (35 to 107 atoms): 18 to 279 s each on 16 vCPUs (Intel Xeon)."]}